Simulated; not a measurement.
{"formula": "C26H38N4O8P2", "space_group": "P-1", "property": "orbital make-up of the electronic states", "method": {"name": "r²SCAN+rVV10, with Löwdin's projections of the states", "program": "our DFT code", "known_error": "In our tests on 61 crystals, our DFT code and VASP agreed within 0.05 eV on a centre and 1 point on a share nine times in ten, but another choice of orbitals often changes a share by 10 to 60% of itself, and typically moves a centre by 0.1 eV, or by 0.3 for an early metal's d and 0.7 for a metal's p."}, "notes": ["Our DFT code projects the states on free atoms' orbitals, made orthogonal by Löwdin's method, and our own script averages over energy, so counts and shares are approximate.", "A shell's centre is the mean energy of the middle 80% of its filled states, over all its element's atoms, and its marks are the means around their 10% and 90% points. Its count includes its share of the bonds, so a formally empty shell has one too.", "Energies are from the valence-band top, and states are counted down to −12 eV. A shell may have gaps between its marks, so its centre is a mean and needn't be a level. Weight in a distant band can pull a mark far out, and the centre too.", "The shares of the highest filled and the lowest empty state are means over any states that are degenerate with them. Those within 0.3 eV can differ, since a flatter band nearby can outweigh that state.", "The rest of the states lies in shells that aren't named, such as most elements' outer s, or in no orbital, as between the atoms.", "The remaining notes are on the crystal's structure and ground state.", "In a crystal of molecules, the gap in r²SCAN+rVV10 was typically 35 to 45% narrower than by G₀W₀ in our tests."], "caution": "Some of these results are doubtful; see the notes after them.", "values": {"filled_shells": {"C 2p": {"electrons_per_atom": 2.9, "centre_eV": -5.2, "lower_mark_eV": -9.2, "upper_mark_eV": -1.7}, "H 1s": {"electrons_per_atom": 0.6, "centre_eV": -6.08, "lower_mark_eV": -9.7, "upper_mark_eV": -3.4}, "P 3p": {"electrons_per_atom": 1.3, "centre_eV": -5.69, "lower_mark_eV": -8.5, "upper_mark_eV": -3.0}, "O 2p": {"electrons_per_atom": 5.0, "centre_eV": -3.5, "lower_mark_eV": -7.7, "upper_mark_eV": -1.5}, "N 2p": {"electrons_per_atom": 3.2, "centre_eV": -5.88, "lower_mark_eV": -10.3, "upper_mark_eV": -0.6}}, "shares_within_0.3_eV_of_the_valence_band_top_percent": {"C 2p": 87, "O 2p": 5, "N 2p": 3, "H 1s": 2, "P 3p": 1, "the rest": 2}, "shares_within_0.3_eV_of_the_conduction_band_bottom_percent": {"C 2p": 75, "N 2p": 15, "H 1s": 3, "O 2p": 1, "the rest": 5}, "shares_of_the_highest_filled_state_percent": {"C 2p": 90, "O 2p": 5, "H 1s": 2, "P 3p": 1, "the rest": 2}, "shares_of_the_lowest_empty_state_percent": {"C 2p": 71, "N 2p": 19, "H 1s": 4, "O 2p": 1, "the rest": 5}}, "structure": {"cell": {"a": 6.938, "b": 9.92, "c": 10.387, "alpha": 99.57, "beta": 95.45, "gamma": 108.42}, "sites": [["C", "2i", 0.0033, 0.3082, 0.4766], ["C", "2i", 0.06, 0.5689, 0.4877], ["C", "2i", 0.106, 0.8365, 0.4927], ["C", "2i", 0.1753, 0.3233, 0.4161], ["C", "2i", 0.2265, 0.3048, 0.9863], ["C", "2i", 0.2367, 0.5784, 0.4272], ["C", "2i", 0.2356, 0.4432, 0.0375], ["C", "2i", 0.2564, 0.5469, 0.9556], ["C", "2i", 0.262, 0.3594, 0.7768], ["C", "2i", 0.268, 0.4986, 0.8206], ["C", "2i", 0.2584, 0.7304, 0.1419], ["C", "2i", 0.2741, 0.785, 0.9154], ["C", "2i", 0.2911, 0.4576, 0.3912], ["H", "2i", -0.0071, 0.8887, 0.4716], ["H", "2i", 0.0633, 0.0507, 0.2024], ["H", "2i", 0.1265, 0.6564, 0.1732], ["H", "2i", 0.1817, 0.8276, 0.4055], ["H", "2i", 0.1479, 0.7397, 0.8321], ["H", "2i", 0.2087, 0.2217, 0.0452], ["H", "2i", 0.2255, 0.2308, 0.3909], ["H", "2i", 0.2253, 0.471, 0.1411], ["H", "2i", 0.2312, 0.1573, 0.8184], ["H", "2i", 0.2743, 0.3179, 0.6759], ["H", "2i", 0.2595, 0.8835, 0.9706], ["H", "2i", 0.2452, 0.838, 0.157], ["H", "2i", 0.2838, 0.5705, 0.7516], ["H", "2i", 0.2966, 0.0701, 0.2328], ["H", "2i", 0.3328, 0.6821, 0.412], ["H", "2i", 0.3978, 0.7353, 0.204], ["H", "2i", 0.4282, 0.4658, 0.3465], ["H", "2i", 0.4193, 0.8129, 0.8762], ["H", "2i", 0.4238, 0.1035, 0.4869], ["P", "2i", 0.2995, 0.964, 0.626], ["O", "2i", 0.1859, 0.0573, 0.1617], ["O", "2i", 0.2038, 0.9925, 0.7472], ["O", "2i", 0.3619, 0.1108, 0.5719], ["O", "2i", 0.4818, 0.9116, 0.6416], ["N", "2i", 0.2405, 0.2645, 0.8578], ["N", "2i", 0.2646, 0.6829, 1.0028]], "relaxed_in": "r²SCAN+rVV10", "starting_structure": "a measured one from the Crystallography Open Database"}, "ground_state": {"method": "r²SCAN+rVV10", "program": "our DFT code", "energy_above_hull_meV_per_atom": 147, "magnetic_order": "none"}, "notes_on_the_results": {"notes": ["What a shell has below the lowest energy that is counted, as in the 2s bands of N, O and F, is left out, so its count can be short. That limit may run through a band here, so the marks and centres of N 2p may depend on it."]}, "run_times": {"this_property": ["Our DFT code, r²SCAN+rVV10 single point with density of states (78 atoms, 36 k-points, 324-point k-mesh for the density of states): 2.7 min on 16 vCPUs (AMD EPYC)."]}}